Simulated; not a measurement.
{"formula": "Y6SbS4", "space_group": "Cmcm", "property": "plasma frequency and Fermi velocity", "method": {"name": "r²SCAN", "program": "The DFT code and BoltzTraP2 26.3.1", "known_error": "In our tests on 28 metals, its plasma frequencies missed the measured ones by 13% in the median and were mostly too high, most of all in the magnets Fe and FeSn, at 1.7 and 2.6 times the measured."}, "notes": ["BoltzTraP2 interpolated the bands from 603 irreducible k-points. The sums over the Fermi surface are at 300 K, without spin–orbit coupling. The plasma frequency is Drude's, unscreened. All electrons are taken to have one mean free path λ, which isn't calculated. Correlations that make electrons heavier are left out."], "structure": {"cell": {"a": 3.996, "b": 12.855, "c": 19.992}, "sites": [["Y", "4a", 0, 0, 0], ["Y", "4c", 0, 0.1557, 0.25], ["Y", "8f", 0, 0.2703, 0.5903], ["Y", "8f", 0, 0.4561, 0.1595], ["Sb", "4c", 0, 0.8338, 0.25], ["S", "8f", 0, 0.0909, 0.1221], ["S", "8f", 0, 0.3601, 0.0374]], "relaxed_in": "r²SCAN", "starting_structure": "a calculated one from the Alexandria database"}, "values": {"plasma_frequency_eV": 2.24, "rms_fermi_velocity_1e5_m_per_s": 2.91, "resistivity_times_mean_free_path_1e-16_ohm_m2": 31.6, "lowest_plasma_frequency_eV": 2.07, "highest_plasma_frequency_eV": 2.43, "resistivity_times_mean_free_path_along_best_axis_1e-16_ohm_m2": 26.0, "resistivity_times_mean_free_path_along_worst_axis_1e-16_ohm_m2": 36.8}, "ground_state": {"method": "r²SCAN", "program": "dft", "energy_above_hull_meV_per_atom": 8, "magnetic_order": "none"}, "notes_on_the_results": {"notes": ["The plasma frequency is 2.43 eV along a, 2.20 along b and 2.07 along c, with a root mean square of 2.24. On their own k-mesh, these sums have 0.53 states per eV and atom at the Fermi level.", "The resistivity times λ is 26.0 × 10⁻¹⁶ Ω m² along a, 34.2 along c and 36.8 along b, with a harmonic mean of 31.6."]}, "run_times": {"this_property": ["r²SCAN single point with band energies, 7 runs (22 atoms, 80 k-points): from 15 s (bands at 44 k-points) to 80 s (bands at 603 k-points) on 16 vCPUs (AMD EPYC), summing to 5.3 min.", "BoltzTraP2, band interpolation and Boltzmann transport, 4 runs (22 atoms, 10 bands): from 2 s (44 irreducible k-points) to 5 s (603 irreducible k-points) on 4 vCPUs (AMD EPYC), summing to 13 s.", "Together these used 86 vCPU-minutes."]}}